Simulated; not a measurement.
{"formula": "BaSi2B2O8", "space_group": "Pnma", "property": "spin–orbit splittings at the band edges", "method": {"name": "r²SCAN with spin–orbit coupling", "program": "dft", "known_error": "In our tests on 11 semiconductors with no atom heavier than tellurium, r²SCAN's split-off energies were typically 5% under the measured ones (in Carrier and Wei, arXiv:cond-mat/0403409), while its gaps are usually too narrow, and its spin splittings have had only one test against measurement (Sakano et al., arXiv:1205.3005)."}, "notes": ["The bands, and so the gap, were made self-consistent with spin–orbit coupling, with no atom moved.", "The crystal has an inversion, which with time reversal keeps every level twofold, so no band's spins are split.", "Coordinates of k are in the reciprocal axes of the conventional cell.", "The remaining notes are on the crystal's structure and ground state.", "The gap in r²SCAN is typically 20 to 30% too narrow, by our tests."], "values": {"r²SCAN_gap_without_the_coupling_eV": 6.38, "r²SCAN_gap_with_the_coupling_eV": 6.38, "valence_top_at": "near k = (0, 0, 0.33)", "conduction_bottom_at": "Γ", "valence_spin_splitting_meV": 0, "valence_spin_splitting_coefficient_α_eV_Å": 0, "conduction_spin_splitting_meV": 0, "conduction_spin_splitting_coefficient_α_eV_Å": 0}, "structure": {"cell": {"a": 8.162, "b": 8.205, "c": 9.065}, "sites": [["Ba", "4c", 0.1118, 0.25, 0.0825], ["Si", "8d", 0.0739, 0.0668, 0.6891], ["B", "8d", 0.2278, 0.0868, 0.4106], ["O", "4c", 0.2887, 0.25, 0.3782], ["O", "4c", 0.4973, 0.25, 0.8113], ["O", "8d", 0.0692, 0.0649, 0.3387], ["O", "8d", 0.1475, 0.0305, 0.8524], ["O", "8d", 0.2199, 0.0487, 0.5692]], "relaxed_in": "r²SCAN", "starting_structure": "a measured one from the Crystallography Open Database"}, "ground_state": {"method": "r²SCAN", "program": "dft", "energy_above_hull_meV_per_atom": 0, "magnetic_order": "none"}, "notes_on_the_results": {"notes": ["Without the coupling, neither edge is a threefold level that lies clear of the other bands, so no split-off energy is given."]}, "run_times": {"this_property": ["r²SCAN+SOC single point with band energies (52 atoms, 3×3×3 k-mesh, with a search for the band edges over many further k-points): 53 s on 16 vCPUs (AMD EPYC)."]}}